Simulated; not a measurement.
{"formula": "Y5Zr4", "space_group": "I4/mmm", "property": "a calculation that gave no result", "of": {"calculation": "a calculation of field gradients", "settings": {"element": "Zr", "spin_orbit": false}}, "method": {"name": "a calculation of field gradients, for the crystal as relaxed in r²SCAN", "program": "dft"}, "caution": "The crystal's structure or ground state is in some doubt; see the notes after the results.", "structure": {"cell": {"a": 10.384, "c": 4.72}, "sites": [["Y", "2a", 0, 0, 0], ["Y", "8h", 0.3292, 0.3292, 0], ["Zr", "8i", 0.3522, 0, 0]], "relaxed_in": "r²SCAN", "starting_structure": "a calculated one from the Alexandria database"}, "ground_state": {"method": "r²SCAN", "program": "dft", "energy_above_hull_meV_per_atom": 147, "magnetic_order": "antiferromagnetic", "kind_of_order_is_decided_in_this_method": false}, "notes_on_the_results": {"notes": ["The electrons settled in another state when they were calculated again.", "The remaining notes are on the crystal's structure and ground state.", "The magnetic order is undecided, since the lowest states are too close to rank with confidence. DFT often gives a metal weak moments that the real one lacks, so this one's may not be real.", "In its magnetic order, a distortion strains the crystal by up to 0.5% and shifts atoms by up to 0.02 Å, which is averaged out in the structure that is given."]}, "run_times": {"this_calculation": ["r²SCAN single point with electric field gradients, with its SCF unconverged, 2 runs (36 atoms, spin-polarised): 23 min (64 k-points) and 49 min (112 k-points) on 16 vCPUs (AMD EPYC).", "r²SCAN single point with electric field gradients, 2 runs (36 atoms, 64 k-points, spin-polarised): 31 to 60 min each on 32 vCPUs.", "Together these used 68 vCPU-hours."]}}